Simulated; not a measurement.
{"formula": "Cu5Ge2", "space_group": "Cmcm", "property": "plasma frequency and Fermi velocity", "method": {"name": "r²SCAN", "program": "The DFT code and BoltzTraP2 26.3.1", "known_error": "In our tests on 28 metals, its plasma frequencies missed the measured ones by 13% in the median and were mostly too high, most of all in the magnets Fe and FeSn, at 1.7 and 2.6 times the measured."}, "notes": ["BoltzTraP2 interpolated the bands from 3653 irreducible k-points. The sums over the Fermi surface are at 300 K, without spin–orbit coupling. The plasma frequency is Drude's, unscreened. All electrons are taken to have one mean free path λ, which isn't calculated. Correlations that make electrons heavier are left out."], "caution": "The crystal's structure or ground state is in some doubt; see the notes after the results.", "values": {"plasma_frequency_eV": 7.24, "rms_fermi_velocity_1e5_m_per_s": 9.03, "resistivity_times_mean_free_path_1e-16_ohm_m2": 8.73, "lowest_plasma_frequency_eV": 5.92, "highest_plasma_frequency_eV": 7.98, "resistivity_times_mean_free_path_along_best_axis_1e-16_ohm_m2": 7.29, "resistivity_times_mean_free_path_along_worst_axis_1e-16_ohm_m2": 13.0}, "structure": {"cell": {"a": 3.691, "b": 27.29, "c": 3.683}, "sites": [["Cu", "4c", 0, 0.0323, 0.25], ["Cu", "4c", 0, 0.25, 0.25], ["Cu", "4c", 0, 0.468, 0.25], ["Cu", "4c", 0, 0.5967, 0.25], ["Cu", "4c", 0, 0.8148, 0.25], ["Ge", "4c", 0, 0.6851, 0.25], ["Ge", "4c", 0, 0.9038, 0.25]], "relaxed_in": "r²SCAN", "starting_structure": "a calculated one from the Alexandria database"}, "ground_state": {"method": "r²SCAN", "program": "dft", "energy_above_hull_meV_per_atom": 73, "magnetic_order": "none"}, "notes_on_the_results": {"notes": ["The plasma frequency is 7.98 eV along c, 7.67 along a and 5.92 along b, with a root mean square of 7.24. On their own k-mesh, these sums have 0.33 states per eV and atom at the Fermi level.", "The resistivity times λ is 7.29 × 10⁻¹⁶ Ω m² along c, 7.73 along a and 13.0 along b, with a harmonic mean of 8.73.", "The remaining notes are on the crystal's structure and ground state.", "Learned potentials relaxed some other structures of this formula and put them higher, and DFT didn't calculate them, so one may still be lower."]}, "run_times": {"this_property": ["r²SCAN single point with band energies, 15 runs (14 atoms, 256 k-points): from 15 s (bands at 91 k-points) to 48 s (bands at 684 k-points) on 16 vCPUs (AMD EPYC), summing to 8.6 min.", "BoltzTraP2, band interpolation and Boltzmann transport, 4 runs (14 atoms, 9 bands): from 15 s (91 irreducible k-points) to 33 s (1,368 irreducible k-points) on 4 vCPUs (AMD EPYC), summing to 90 s.", "BoltzTraP2, band interpolation and Boltzmann transport (14 atoms, 9 bands, 3,653 irreducible k-points): 51 s on 32 vCPUs (Intel Xeon).", "Together these used 2.9 vCPU-hours."]}}